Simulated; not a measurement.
{"formula": "CdSiAs2", "space_group": "I-42d", "property": "band gap's change with temperature", "method": {"name": "the non-adiabatic theory of Allen, Heine and Cardona, with r²SCAN's electrons and harmonic phonons from displaced atoms in a supercell, and a learned potential's thermal expansion", "program": "VASP 6.6.1, with our DFT code for the Born charges, the electronic permittivity and the expansion's effect on the gap; UPET 0.3.1 for the learned potentials; phonopy 4.13.0 to test the phonons; and our own scripts for the force constants, the longest polar waves, Fröhlich's estimate and the expansion", "known_error": "In our tests on tetrahedral group IV, III–V and II–VI semiconductors, 12 slopes near 300 K were typically 12% off measurement, mostly too gentle, and 15 zero-point shifts 40% off (most against the values in Miglio et al., arXiv:2011.12765), mostly too large in size, but other crystals may err far more: in LiH the method missed nearly all of the gap's measured fall from 0 to 300 K."}, "notes": ["Each shift, and each change of the cell, is from the static crystal, whose atoms are at rest. A band edge's shift is positive upward in energy. The edges' wave vectors are the ground state's, and a real or warm crystal may order its valleys otherwise. Excitons, spin–orbit coupling and the phonons' anharmonicity are left out.", "The thermal expansion is by the quasi-harmonic approximation to first order, in the learned potential PET-OMAD, on a structure that the potential relaxed and DFT didn't. Its strains are put on the cell that is given, and DFT gives their effect on the gap.", "Such potentials' expansions are typically 10 to 20% off measurement, and sometimes far more, and they often err on which axis expands more.", "The phonons were calculated in one supercell, of 64 atoms and with one wave vector for its electrons, and interpolated to a mesh of 18×18×18, with a correction for longer polar waves.", "The interpolation has the atoms' dipoles but not their quadrupoles, which overstates the piezoelectric coupling to sound, and can steepen the gap's fall by a few hundredths of a meV/K.", "Fröhlich's binding, αħω, is what the field of the polar phonons alone would give a carrier at its band edge, and is only for comparison. Its mass is the square of the mean of √m over directions and over the edge's bands, a polar phonon's energy from the edge.", "The gap at 300 K is the ground state's gap plus the shift, so it has that gap's error."], "structure": {"cell": {"a": 5.918, "c": 10.934}, "sites": [["Cd", "4a", 0, 0, 0], ["Si", "4b", 0, 0, 0.5], ["As", "8d", 0.2905, 0.25, 0.125]], "relaxed_in": "r²SCAN", "starting_structure": "a calculated one from the Materials Project"}, "values": {"slope_at_300_K_meV_per_K": -0.43, "zero_point_shift_meV": -73, "shift_at_300_K_meV": -161, "change_from_0_to_300_K_meV": -88, "band_gap_at_300_K_in_r²SCAN_eV": 0.93, "by_vibrations_at_a_fixed_lattice": {"slope_at_300_K_meV_per_K": -0.21, "zero_point_shift_meV": -37, "shift_at_300_K_meV": -79}, "by_thermal_expansion": {"slope_at_300_K_meV_per_K": -0.23, "zero_point_shift_meV": -36, "shift_at_300_K_meV": -82}, "valence_edge_at_a_fixed_lattice": {"at": "Γ", "slope_at_300_K_meV_per_K": 0.08, "zero_point_shift_meV": 18, "shift_at_300_K_meV": 32}, "conduction_edge_at_a_fixed_lattice": {"at": "Γ", "slope_at_300_K_meV_per_K": -0.13, "zero_point_shift_meV": -20, "shift_at_300_K_meV": -47}, "frohlich_coupling": {"hole": 0.17, "electron": 0.1}, "frohlich_binding_meV": {"hole": 5, "electron": 3}, "frohlich_mass_m_e": {"hole": 0.22, "electron": 0.077}, "mean_electronic_permittivity": 11.4, "mean_static_permittivity": 13.9, "mean_polar_phonon_meV": 27, "mean_phonon_meV": 24, "rms_displacement_along_one_axis_pm": {"Si": {"0 K": 4.9, "300 K": 8.9}, "As": {"0 K": 4.2, "300 K": 9.5}, "Cd": {"0 K": 4.5, "300 K": 12.2}}, "volume_change_in_a_learned_potential_percent": {"0 K": 0.45, "300 K": 0.86}, "axes_change_at_300_K_in_a_learned_potential_percent": {"a": 0.69, "c": -0.51}}, "measured": ["The measured band gap is 1.55 eV, a direct gap, at an unstated temperature, taken here to be of the form with space group I-42d (quoted by Rashkeev et al., arXiv:cond-mat/9809378, 1998).", "A measured gap includes the effects of vibrations and of spin–orbit coupling, which usually narrow it, and an optical one is lower again by the exciton's binding. Where the gap is indirect, a value that isn't said to be direct or indirect may be the lowest direct gap.", "Measured: band gap 1.55 eV (chalcopyrite).", "Measured: band gap 1.55 eV (chalcopyrite, at Γ).", "Measured: band gap 1.55 eV.", "Measured: electronic permittivity 11.6 (in the basal plane)."], "ground_state": {"method": "r²SCAN", "program": "our DFT code", "energy_above_hull_meV_per_atom": 0, "band_gap_eV": 1.09, "magnetic_order": "none"}, "notes_on_the_results": {"notes": ["A second learned potential, PET-MAD, gives its own expansion, likewise of a structure that it relaxed, which moves the gap by −31 meV at 0 K and −56 meV at 300 K, with a slope of −0.141 meV/K.", "Halving that mesh moves the shifts at 0 and 300 K by 4 and 1 meV, and the slope by 0.01 meV/K.", "In VASP's runs for the vibrations, the gap between the wave vectors of the ground state's edges is 1.07 eV before any shift.", "The remaining notes are on the crystal's structure and ground state.", "At its size, the gap in r²SCAN is typically 20 to 40% too narrow, by our tests, and can be under half the real one."]}, "run_times": {"this_property": ["Our DFT code, r²SCAN single point, 8 runs (8 atoms): from 6 s (147 k-points) to 13 s (200 k-points) on 4 vCPUs, summing to 77 s.", "Our DFT code, r²SCAN DFPT permittivity and Born charges with their ground state, 2 runs (8 atoms): 1.8 min (147 k-points, 256-point k-mesh for the field's response in a reduced basis) and 22 min (432 k-points, 1,344-point k-mesh for the field's response in a reduced basis) on 16 vCPUs.", "The learned potential PET-OMAD, relaxation, and quasi-harmonic phonons in supercells (8-atom unit cell): 2.1 min on 4 vCPUs (AMD EPYC).", "Our DFT code, r²SCAN single point with band energies, 7 runs (8 atoms, bands at 37 k-points): from 9 s (75 k-points) to 21 s (147 k-points) on 4 vCPUs, summing to 1.8 min.", "The learned potential PET-MAD, relaxation, and quasi-harmonic phonons in supercells (8-atom unit cell): 3.3 min on 4 vCPUs (AMD EPYC)."]}}